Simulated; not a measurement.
{"formula": "K4Pu3SbTe8", "space_group": "R-3m", "property": "magnetic ground state among collinear orders", "method": {"name": "r²SCAN+rVV10", "program": "dft", "known_error": "On compounds of Ce, Yb and the actinides in our tests, it told rightly whether a magnet has a net moment or is an antiferromagnet in 29 of 41, and gave moments to 30 of 43 that have no magnetic order."}, "notes": ["The moments are spins alone, and a site's is that within a sphere whose radius is about 0.4 of its atom's shortest bond.", "A label such as Te1 counts that element's sites, in the structure's order.", "The values with spin–orbit coupling rest on a further run, with no atom moved and the spins started along c. All the others leave it out. A small change in an actinide's spin doesn't show that the coupling matters little.", "A partly filled 5f shell has several states in r²SCAN, and a calculation can end in one that is up to 0.1 eV per atom above the lowest, with another gap and another ranking of the magnetic orders.", "The moments on plutonium are the spins alone, without the orbital moment, which opposes the spin and is usually as large or larger. The real moments on plutonium, and their order, may be quite different, or they may vanish. With five 5f electrons plutonium's real moment is about 1 μB at most, and with six it is zero, so a larger spin here doesn't mean a larger real moment.", "With moments on an open 5f shell, the gap in r²SCAN+rVV10 was typically one to two thirds of HSE06's in our tests, both without spin–orbit coupling, which may narrow them.", "With spin–orbit coupling a gap in r²SCAN+rVV10 is usually too narrow, so it needn't be nearer the real one than the gap without."], "caution": "Some of these results are doubtful; see the notes after them.", "structure": {"cell": {"a": 9.124, "c": 24.129}, "sites": [["K", "3a", 0, 0, 0], ["K", "9e", 0.5, 0, 0], ["Pu", "9d", 0.5, 0, 0.5], ["Sb", "3b", 0, 0, 0.5], ["Te", "6c", 0, 0, 0.2385], ["Te", "18h", 0.1643, 0.8357, 0.5705]], "relaxed_in": "r²SCAN+rVV10", "starting_structure": "a calculated one from the Alexandria database"}, "values": {"magnetic_order": "ferromagnetic", "kind_of_order_is_decided_in_this_method": false, "net_moment_μB_per_formula_unit": 15.0, "magnetisation_T": 0.3, "site_moments_μB": {"Pu": 4.98, "Te1": -0.09, "Te2": -0.06}, "with_spin_orbit": {"sizes_of_spin_moments_μB": {"Pu": 4.8}, "net_spin_moment_μB_per_formula_unit": 14.59}, "without_it_on_the_same_k_points": {"sizes_of_spin_moments_μB": {"Pu": 4.98}, "net_spin_moment_μB_per_formula_unit": 15.0}, "list_of_orders": [{"order": "spins opposed in none of the Pu–Pu pairs at 4.56 Å and all at 8.46 Å", "energy_meV_per_magnetic_atom": -0.2}, {"order": "parallel spins", "energy_meV_per_magnetic_atom": 0}, {"order": "spins opposed in 1/3 of the Pu–Pu pairs at 4.56 Å and 5/6 at 8.46 Å", "energy_meV_per_magnetic_atom": 8.4}, {"order": "spins opposed in 1/3 of the Pu–Pu pairs at 4.56 Å and 2/3 at 8.46 Å", "energy_meV_per_magnetic_atom": 8.7}]}, "ground_state": {"method": "r²SCAN+rVV10", "program": "dft", "energy_above_hull_meV_per_atom": 0}, "notes_on_the_results": {"notes": ["By their coarse meshes of k-points, the list's energies can be several meV off.", "The magnetic order is undecided, since the lowest states are too close to rank with confidence. One of them has opposed spins and no net moment, and the values are for another.", "No state is clearly lower than this one, of those found from six collinear starts. The list's distances and energies, per Pu, are from rougher runs with fewer k-points, on the structure relaxed from parallel spins. With the full k-points, and relaxed only where that promised a gain, the best other state lies 0.2 meV per Pu lower. That is so slight that parallel spins are shown by convention. The list leaves out further states, from +30 up."]}}